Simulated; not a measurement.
{"material": "amorphous SiO₂/largely crystalline HfO₂ with an oxide layer of 75% Be and 25% In", "family": "dipole layers between amorphous silica and largely crystalline hafnia", "design": {"dopant": "In", "codopant": "Be", "share": 75}, "added_cations_1e14_per_cm2": {"Be": 5.44, "In": 1.81}, "method": "Learned potentials made this structure. NEP89 quenched the two films, and PET-MAD relaxed them, and then, with every mass set to 25 u, melted the middle of the stack at 5000 K, held it at 3200 K for 4.5 ps, cooled it to 1400 K in 9 ps and then to 100 K, and relaxed it. r²SCAN at 500 eV (PAW, Γ point, dipole correction) then relaxed it for up to 12 steps, towards 0.12 eV/Å. Atoms tagged 0 stayed where the potentials put them, and those tagged 2 moved as one body. The undoped stacks' and crystalline oxides' values were calculated beforehand in the DFT code, with the same PAW files. A threshold shift is the vacuum step of a blank, which is the same stack with a layer of HfO₂, less this stack's.", "check_against_measurements": "This method missed its check: for six elements, differences between mean shifts were 0.32 V off, where 0.25 was allowed and predicting no change gives 0.44. That supports a large change's direction, and not its size. The other quantities are unchecked. No measured shift was compared for Be. No measured shift was compared for In.", "limits": "There is no silicon channel, gate metal or fixed charge, and the layer was put at the interface by hand. The potentials have no explicit long-range electrostatics. PET-MAD's energies favour large dipoles more than r²SCAN's do, so it probably exaggerates differences between layers. The slab's free faces can set its gap. The melt's height is fixed by an assumed volume for each oxide, which the added thickness mostly repeats.", "note": "This is one small glass. Its step scatters from glass to glass by 0.6 to 1.2 V, depending on the layer, so only the mean of many is a prediction. A state's shares are as the DFT code divides it among the atoms, and another division would give other shares.", "zero_of_the_shifts": "The blank only adds HfO₂ to HfO₂, which should shift nothing, yet its vacuum step lies 0.26 ± 0.05 V from that of the stack with no layer, for an unknown cause. So the zero of these shifts is unsure by about that much, and those from the blank were mostly more negative than the measured ones.", "threshold_shift_of_all_cells_V": {"mean": 0.143, "standard_error": 0.076, "cells": 128, "mean_from_the_stack_with_no_layer": 0.407}, "r2SCAN": {"vacuum_step_hafnia_less_silica_eV": -0.456, "slab_gap_eV": 3.553, "highest_filled_state_shares": {"Si": 0.0, "O": 0.95, "Hf": 0.05, "Be": 0.0, "In": 0.0}, "lowest_empty_state_shares": {"Si": 0.02, "O": 0.48, "Hf": 0.09, "Be": 0.01, "In": 0.4}, "threshold_shift_V": 0.06, "largest_force_left_eV_per_angstrom": 0.118, "dopants": {"Be": {"effective_coordination_number": 3.25, "oxygen_bond_angstrom": 1.581, "share_of_its_oxygens_on_Si": 0.29, "share_of_its_oxygens_on_Hf": 0.82}, "In": {"effective_coordination_number": 4.79, "oxygen_bond_angstrom": 2.122, "share_of_its_oxygens_on_Si": 0.33, "share_of_its_oxygens_on_Hf": 0.89}}, "Si_O_Si_bridges": 42, "oxygens_on_one_Si": 12, "O_O_bonds": 0}, "structure_from_the_learned_potentials": {"cell_angstrom": [10.5, 10.5, 29.0], "elements": "Si O O Si Si Si Si O O Si Si O Si O O O O O O Si O O Si O O O O Si O Si O Si O O O O O O Si O O O Si O Si O Si Si O Si O Si Si O O Si O O O O O O O Si O Si O O O O O O O O O O Hf O O O O O O Hf Hf O Hf Hf Hf Hf O Hf O O Hf Hf Hf O O O O O O Hf Hf O O O O O O O Hf O O Hf O O O O O Hf O Hf O O O O O O O Hf O Hf O Hf Hf O O O Hf O Hf Hf Be In O O Be Be O Be O O In O Be Be O O O", "tags": "11100111110010101000110110011010100010101011100001110010100110110111010111121121121111111211121121112122112111212211122121112212122112112111221111111111111111111", "positions_angstrom": [[1.887, 9.712, 11.426], [4.22, 7.269, 11.097], [3.256, 9.485, 12.367], [3.596, 3.694, 6.669], [5.059, 10.08, 8.489], [5.618, 6.52, 10.782], [1.984, 6.086, 14.194], [1.914, 8.338, 10.552], [8.11, 3.993, 10.767], [2.617, 7.038, 11.238], [6.963, 6.134, 8.256], [6.933, 4.547, 8.547], [9.54, 10.204, 11.31], [4.485, 0.013, 5.278], [5.806, 3.18, 14.28], [4.47, 0.942, 7.793], [2.208, 0.654, 10.725], [0.477, 1.61, 7.936], [4.698, 9.013, 7.341], [1.615, 8.083, 7.128], [5.001, 8.578, 15.113], [10.245, 5.827, 9.401], [4.222, 6.594, 6.622], [0.064, 4.227, 11.491], [0.666, 6.846, 14.899], [10.227, 4.294, 7.278], [6.672, 10.283, 8.655], [4.658, 10.02, 11.616], [3.399, 3.072, 10.646], [5.058, 1.201, 6.276], [8.469, 3.352, 13.251], [3.952, 9.093, 5.877], [9.954, 10.47, 9.76], [4.401, 7.62, 5.341], [2.312, 8.982, 5.919], [0.42, 6.954, 7.055], [2.27, 2.21, 12.844], [8.428, 6.353, 7.554], [4.587, 3.659, 9.748], [5.656, 6.439, 7.364], [9.565, 0.515, 16.542], [4.059, 3.789, 8.216], [3.09, 1.792, 11.546], [5.124, 5.017, 10.501], [7.322, 3.305, 9.505], [4.502, 2.638, 5.825], [7.608, 0.792, 7.756], [0.862, 3.185, 7.753], [8.03, 2.126, 8.628], [7.294, 8.413, 12.281], [2.088, 6.788, 12.742], [0.815, 4.878, 10.193], [9.959, 5.845, 7.794], [2.048, 3.235, 6.653], [8.458, 8.954, 11.308], [10.395, 0.1, 8.19], [6.615, 7.0, 9.583], [1.39, 3.783, 9.18], [3.802, 5.15, 6.02], [4.569, 9.746, 9.996], [4.542, 1.107, 11.887], [8.996, 0.065, 7.327], [4.159, 0.211, 17.5], [5.294, 2.026, 15.243], [0.916, 9.347, 7.929], [9.039, 4.397, 12.073], [5.876, 2.672, 9.885], [6.018, 9.453, 12.285], [6.688, 1.162, 6.44], [2.156, 5.715, 10.475], [2.917, 7.122, 7.537], [6.584, 6.945, 12.039], [1.199, 8.565, 19.147], [9.155, 2.487, 19.008], [6.36, 0.84, 15.371], [6.736, 0.208, 23.722], [5.409, 6.55, 15.321], [1.402, 0.833, 19.105], [8.666, 5.984, 22.081], [7.5, 6.176, 18.271], [4.998, 2.744, 16.783], [9.93, 3.944, 21.34], [1.643, 4.503, 14.335], [8.21, 1.022, 17.944], [0.614, 9.915, 17.601], [6.366, 3.974, 18.905], [0.837, 4.477, 17.359], [5.557, 6.139, 18.94], [0.176, 2.333, 20.359], [5.263, 5.784, 22.591], [9.194, 7.498, 19.909], [5.604, 2.199, 20.716], [2.723, 3.554, 16.686], [3.576, 9.376, 22.549], [5.463, 9.828, 18.881], [10.304, 5.869, 20.782], [7.602, 7.562, 21.375], [3.938, 2.439, 19.506], [4.704, 7.907, 17.966], [3.648, 5.346, 18.946], [6.648, 4.786, 23.565], [9.063, 5.794, 12.9], [0.368, 7.485, 21.845], [5.496, 9.827, 22.531], [2.774, 7.462, 18.473], [6.698, 8.266, 19.606], [7.41, 2.651, 21.632], [6.221, 6.027, 20.842], [1.591, 6.309, 17.284], [3.622, 7.487, 20.308], [1.988, 2.447, 21.466], [2.072, 8.658, 16.668], [2.74, 0.519, 21.294], [6.061, 7.855, 22.701], [5.117, 5.397, 16.861], [8.301, 8.04, 18.023], [1.507, 3.402, 18.992], [6.381, 0.24, 20.914], [4.622, 4.071, 21.568], [7.179, 9.71, 17.464], [3.509, 6.516, 23.093], [2.96, 4.086, 20.455], [10.028, 5.079, 18.868], [2.87, 1.782, 17.891], [8.544, 9.242, 21.992], [9.888, 0.776, 21.436], [9.28, 5.18, 16.351], [8.9, 2.371, 23.671], [7.61, 2.734, 16.981], [1.836, 5.61, 21.059], [4.456, 1.262, 22.118], [8.817, 6.432, 14.806], [3.784, 1.444, 14.905], [8.178, 0.9, 22.552], [1.777, 0.757, 16.372], [10.22, 9.222, 20.754], [8.302, 4.027, 22.766], [9.375, 9.962, 18.92], [3.903, 10.179, 19.967], [0.252, 2.905, 16.353], [2.459, 7.643, 21.849], [1.454, 9.574, 21.597], [8.292, 4.333, 18.025], [1.805, 2.559, 14.703], [4.202, 4.133, 16.832], [6.912, 9.426, 15.293], [7.41, 7.469, 16.098], [8.933, 0.965, 12.076], [0.902, 7.457, 16.343], [6.171, 2.751, 17.852], [10.441, 1.753, 14.225], [7.084, 3.929, 14.025], [3.505, 6.271, 14.802], [7.93, 8.341, 13.795], [3.498, 9.916, 15.685], [10.022, 8.181, 16.912], [9.298, 1.916, 13.175], [10.08, 1.697, 15.712], [0.426, 9.765, 12.103], [6.293, 1.373, 18.773], [6.989, 5.448, 14.517]]}, "structure_after_r2SCAN": {"cell_angstrom": [10.5, 10.5, 29.0], "elements": "Si O O Si Si Si Si O O Si Si O Si O O O O O O Si O O Si O O O O Si O Si O Si O O O O O O Si O O O Si O Si O Si Si O Si O Si Si O O Si O O O O O O O Si O Si O O O O O O O O O O Hf O O O O O O Hf Hf O Hf Hf Hf Hf O Hf O O Hf Hf Hf O O O O O O Hf Hf O O O O O O O Hf O O Hf O O O O O Hf O Hf O O O O O O O Hf O Hf O Hf Hf O O O Hf O Hf Hf Be In O O Be Be O Be O O In O Be Be O O O", "tags": "11100111110010101000110110011010100010101011100001110010100110110111010111121121121111111211121121112122112111212211122121112212122112112111221111111111111111111", "positions_angstrom": [[1.883, 9.695, 11.393], [4.213, 7.268, 11.059], [3.245, 9.475, 12.353], [3.596, 3.694, 6.669], [5.059, 10.08, 8.489], [5.61, 6.509, 10.774], [1.957, 5.998, 14.119], [1.909, 8.324, 10.52], [8.119, 3.981, 10.739], [2.613, 7.024, 11.2], [6.963, 6.134, 8.256], [6.933, 4.547, 8.547], [9.53, 10.165, 11.283], [4.485, 0.013, 5.278], [5.759, 3.125, 14.189], [4.47, 0.942, 7.793], [2.218, 0.614, 10.66], [0.477, 1.61, 7.936], [4.698, 9.013, 7.341], [1.615, 8.083, 7.128], [4.967, 8.474, 14.981], [10.238, 5.823, 9.401], [4.222, 6.594, 6.622], [0.071, 4.207, 11.474], [0.629, 6.756, 14.794], [10.227, 4.294, 7.278], [6.672, 10.283, 8.655], [4.66, 9.999, 11.599], [3.398, 3.054, 10.622], [5.058, 1.201, 6.276], [8.461, 3.315, 13.202], [3.952, 9.093, 5.877], [9.962, 10.458, 9.75], [4.401, 7.62, 5.341], [2.312, 8.982, 5.919], [0.42, 6.954, 7.055], [2.216, 2.161, 12.755], [8.428, 6.353, 7.554], [4.588, 3.653, 9.742], [5.656, 6.439, 7.364], [9.518, 0.38, 16.418], [4.059, 3.789, 8.216], [3.08, 1.759, 11.49], [5.116, 5.004, 10.508], [7.318, 3.3, 9.494], [4.502, 2.638, 5.825], [7.608, 0.792, 7.756], [0.862, 3.185, 7.753], [8.03, 2.126, 8.628], [7.304, 8.382, 12.24], [2.084, 6.757, 12.695], [0.811, 4.874, 10.186], [9.959, 5.845, 7.794], [2.048, 3.235, 6.653], [8.469, 8.898, 11.256], [10.395, 0.1, 8.19], [6.612, 6.992, 9.584], [1.39, 3.783, 9.18], [3.802, 5.15, 6.02], [4.563, 9.723, 9.983], [4.534, 1.087, 11.856], [8.996, 0.065, 7.327], [4.116, 0.04, 17.336], [5.255, 1.936, 15.117], [0.916, 9.347, 7.929], [9.04, 4.374, 12.042], [5.875, 2.669, 9.88], [6.033, 9.438, 12.247], [6.688, 1.162, 6.44], [2.16, 5.706, 10.431], [2.917, 7.122, 7.537], [6.563, 6.928, 12.033], [1.154, 8.409, 19.0], [9.112, 2.331, 18.889], [6.329, 0.758, 15.195], [6.701, 0.038, 23.58], [5.384, 6.446, 15.24], [1.365, 0.672, 18.959], [8.63, 5.815, 21.939], [7.462, 6.024, 18.147], [4.954, 2.599, 16.676], [9.895, 3.774, 21.198], [1.595, 4.421, 14.258], [8.172, 0.892, 17.821], [0.564, 9.78, 17.466], [6.323, 3.824, 18.78], [0.808, 4.346, 17.241], [5.521, 5.964, 18.818], [0.146, 2.168, 20.226], [5.228, 5.615, 22.449], [9.156, 7.33, 19.775], [5.569, 2.042, 20.578], [2.689, 3.43, 16.564], [3.541, 9.206, 22.407], [5.418, 9.671, 18.726], [10.267, 5.702, 20.654], [7.567, 7.393, 21.233], [3.9, 2.267, 19.37], [4.679, 7.733, 17.8], [3.604, 5.177, 18.794], [6.613, 4.616, 23.423], [9.05, 5.776, 12.84], [0.333, 7.316, 21.703], [5.461, 9.657, 22.389], [2.744, 7.326, 18.324], [6.654, 8.109, 19.467], [7.374, 2.481, 21.49], [6.194, 5.856, 20.704], [1.534, 6.187, 17.161], [3.589, 7.321, 20.161], [1.952, 2.278, 21.324], [2.023, 8.539, 16.528], [2.705, 0.35, 21.152], [6.026, 7.685, 22.559], [5.107, 5.234, 16.733], [8.252, 7.902, 17.913], [1.478, 3.237, 18.857], [6.346, 0.07, 20.772], [4.586, 3.902, 21.426], [7.134, 9.588, 17.34], [3.474, 6.346, 22.951], [2.921, 3.92, 20.313], [9.992, 4.906, 18.747], [2.848, 1.627, 17.749], [8.509, 9.072, 21.851], [9.853, 0.606, 21.294], [9.249, 5.066, 16.236], [8.865, 2.202, 23.529], [7.558, 2.596, 16.859], [1.801, 5.441, 20.917], [4.421, 1.092, 21.976], [8.806, 6.381, 14.745], [3.738, 1.364, 14.789], [8.143, 0.73, 22.41], [1.721, 0.635, 16.234], [10.187, 9.056, 20.626], [8.267, 3.857, 22.624], [9.326, 9.801, 18.788], [3.855, 10.013, 19.809], [0.193, 2.779, 16.261], [2.424, 7.474, 21.707], [1.419, 9.405, 21.455], [8.256, 4.198, 17.88], [1.768, 2.467, 14.615], [4.169, 3.997, 16.731], [6.858, 9.342, 15.196], [7.35, 7.36, 16.005], [8.879, 0.919, 12.017], [0.861, 7.343, 16.237], [6.138, 2.606, 17.732], [10.407, 1.652, 14.122], [7.053, 3.868, 13.947], [3.467, 6.169, 14.743], [7.964, 8.316, 13.739], [3.435, 9.793, 15.5], [9.963, 8.036, 16.771], [9.257, 1.87, 13.109], [10.069, 1.554, 15.605], [0.425, 9.751, 12.079], [6.252, 1.229, 18.641], [6.97, 5.377, 14.424]]}, "run_times": ["melt and quench of 2 cells with the learned potential PET-MAD, 64 runs (161 atoms): 4,097 to 6,039 s each on 4 vCPUs (AMD EPYC).", "r²SCAN relaxation, 128 runs (161 atoms): 120 to 942 s each on 16 vCPUs (AMD EPYC, Intel Xeon).", "HSE06 single point, 4 runs (161 atoms): 430 to 622 s each on 16 vCPUs (AMD EPYC)."]}